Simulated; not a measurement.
{"formula": "RhIrCl6", "space_group": "C2", "property": "one free layer's structure and bands, and the energy to peel it off the crystal", "method": {"name": "r²SCAN+rVV10, with HSE06 for the gap that is marked so", "program": "dft", "known_error": "In our tests its exfoliation energies lay within the wide scatter of measurements for three crystals and 35% under the one measurement for a fourth, the gaps of 11 monolayers were on average a fifth narrower than tunnelling spectra give on a substrate (which itself narrows them), and the ionisation energies of three dichalcogenides were within 0.15 eV of the usual values on a substrate, so that with the narrow gaps their affinities came out 0.4 to 0.6 eV too large, while wide-gap BN's ionisation energy was 1.5 eV too small. Those tests were all without HSE06."}, "notes": ["The layer's other figures leave out spin–orbit coupling.", "The shortest contact between the crystal's layers is Cl–Cl.", "The layer was relaxed with about 14 Å of vacuum between its images, keeping its symmetry, and wasn't tested for distortions or unstable vibrations. Its cell is converged to about 0.3% by its stress, with any steps made between relaxations in fixed cells.", "The space group and the ground state are the bulk crystal's, as are the sizes of the errors in the later notes, though their warnings about the method hold for the layer too.", "The remaining notes are on the crystal's structure and ground state.", "In our tests on compounds of Rh, Ir, Pd, Pt or Au with oxygen or a halogen, the gap in r²SCAN+rVV10 was typically 30 to 50% narrower than HSE06's, which may itself be too wide.", "With spin–orbit coupling a gap in r²SCAN+rVV10 is usually too narrow, so it needn't be nearer the real one than the gap without."], "caution": "Some of these results are doubtful; see the notes after them.", "values": {"exfoliation_energy_meV_per_Å2": 14.6, "exfoliation_energy_meV_per_atom": 57, "layer_band_gap_eV": 1.9, "layer_gap_is_direct": null, "layer_least_direct_gap_eV": 1.92, "layer_least_direct_gap_at": "M", "layer_band_gap_hse06_eV": 3.05, "layer_band_gap_with_spin_orbit_eV": 1.67, "layer_ionisation_energy_eV": 6.67, "layer_electron_affinity_eV": 4.76, "layer_magnetic_order": "none", "layer_thickness_between_outermost_nuclei_Å": 2.62, "layer_strain_when_freed_percent": 0.0, "layer_spacing_in_the_crystal_Å": 5.65, "shortest_contact_between_layers_Å": 3.56}, "structure": {"free_layer": {"layer_group_in_its_standard_setting": "p312", "cell": {"a": 5.995, "b": 5.995, "gamma": 120.0}, "columns": ["element", "x", "y", "height_Å"], "atoms": [["Rh", 0.6667, 0.3333, 0.0], ["Ir", 0.3333, 0.6667, 0.0], ["Cl", 0.0001, 0.35, -1.309], ["Cl", 0.3498, 0.9999, -1.309], ["Cl", 0.65, 0.6502, -1.309], ["Cl", 0.0001, 0.6502, 1.309], ["Cl", 0.3498, 0.35, 1.309], ["Cl", 0.65, 0.9999, 1.309]], "relaxed_in": "r²SCAN+rVV10"}, "bulk_crystal": {"cell": {"a": 5.995, "b": 10.386, "c": 5.96, "beta": 108.66}, "sites": [["Rh", "2a", 0, 0, 0], ["Ir", "2a", 0, 0.6668, 0], ["Cl", "4c", 0.2238, 0.8333, 0.2324], ["Cl", "4c", 0.2476, 0.508, 0.2307], ["Cl", "4c", 0.2479, 0.1588, 0.2308]], "relaxed_in": "r²SCAN+rVV10", "starting_structure": "a calculated one from the Open Quantum Materials Database"}}, "ground_state": {"method": "r²SCAN+rVV10", "program": "dft", "energy_above_hull_meV_per_atom": 0, "magnetic_order": "none"}, "notes_on_the_results": {"notes": ["The layer's gap comes out indirect, with its valence top at M and its conduction bottom at a point 0.6 of the way from Γ to K, but by under 0.1 eV, too little for the method to settle.", "In HSE06, by the DFT code, at the same positions and without spin–orbit coupling, the layer's gap is 3.05 eV, direct or nearly so. The crystal's gap in HSE06 is 2.75 eV.", "In the DFT code's r²SCAN+rVV10, the layer's gap is 1.67 eV with spin–orbit coupling and 1.90 eV without."]}, "run_times": {"this_property": ["r²SCAN+rVV10 single point, 10 runs (8 atoms): from 6 s (16 k-points, cell with vacuum) to 14 s (80 k-points) on 4 vCPUs, summing to 1.7 min.", "r²SCAN+rVV10 relaxation in a fixed cell, 2 runs (8 atoms, 16 k-points, cell with vacuum): 12 s (4 steps) and 13 s (3 steps) on 4 vCPUs (Intel Xeon).", "r²SCAN+rVV10 single point with band energies, 4 runs (8 atoms, 16 k-points, cell with vacuum): from 18 s (bands at 18 k-points) to 25 s (bands at 27 k-points) on 4 vCPUs (Intel Xeon), summing to 91 s.", "HSE06 single point with band energies, 2 runs (8 atoms): 25 s (4×4×4 k-mesh, bands at 2 k-points) and 59 s (32 k-points, bands at 1 k-point, cell with vacuum) on 16 vCPUs.", "r²SCAN+rVV10+SOC single point with band energies, 2 runs (8 atoms, 12 k-points, cell with vacuum): 8 s (bands at 9 k-points) and 24 s (with a search for the band edges over many further k-points) on 16 vCPUs (Intel Xeon).", "Together these used 46 vCPU-minutes."]}}